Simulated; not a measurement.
{"formula": "Sr2Pd3AuBi4", "space_group": "P-4m2", "property": "electric field gradients and quadrupole couplings", "method": {"name": "r²SCAN+rVV10", "program": "our DFT code", "known_error": "These runs use's own PAW data, which differ from the ground state's."}, "notes": ["Spin–orbit coupling is left out, which can move the gradients at and beside Au and Bi. In our tests it moved some heavy elements' by next to nothing, and Bi's in Bi₂Se₃ by over half."], "caution": "Some of these results are doubtful; see the notes after them.", "values": {"sites": {"Sr": {"Vzz_1e21_V_per_m2": -0.71, "asymmetry": 0.89, "isotope": "87Sr", "quadrupole_coupling_size_MHz": 5.23, "highest_NQR_line_MHz": 0.813}, "Pd1": {"Vzz_1e21_V_per_m2": -0.47, "asymmetry": 0.0, "isotope": "105Pd", "quadrupole_coupling_size_MHz": 7.55, "highest_NQR_line_MHz": 2.26}, "Pd2": {"Vzz_1e21_V_per_m2": -0.95, "asymmetry": 0.6, "isotope": "105Pd", "quadrupole_coupling_size_MHz": 15.2, "highest_NQR_line_MHz": 4.31}, "Au": {"Vzz_1e21_V_per_m2": -1.31, "asymmetry": 0.0, "isotope": "197Au", "quadrupole_coupling_size_MHz": 17.3, "highest_NQR_line_MHz": 8.64}, "Bi1": {"Vzz_1e21_V_per_m2": -32.5, "asymmetry": 0.0, "Vzz_axis": "along c", "isotope": "209Bi", "quadrupole_coupling_size_MHz": 331, "highest_NQR_line_MHz": 55.2}, "Bi2": {"Vzz_1e21_V_per_m2": -32.6, "asymmetry": 0.0, "Vzz_axis": "along c", "isotope": "209Bi", "quadrupole_coupling_size_MHz": 333, "highest_NQR_line_MHz": 55.5}, "Bi3": {"Vzz_1e21_V_per_m2": 14.5, "asymmetry": 0.92, "Vzz_axis": "at right angles to c", "isotope": "209Bi", "quadrupole_coupling_size_MHz": 147, "highest_NQR_line_MHz": 22.8}}}, "structure": {"cell": {"a": 4.827, "c": 11.018}, "sites": [["Sr", "2g", 0, 0.5, 0.2367], ["Pd", "1a", 0, 0, 0], ["Pd", "2g", 0, 0.5, 0.6247], ["Au", "1b", 0.5, 0.5, 0], ["Bi", "1c", 0.5, 0.5, 0.5], ["Bi", "1d", 0, 0, 0.5], ["Bi", "2g", 0, 0.5, 0.8675]], "relaxed_in": "r²SCAN+rVV10", "starting_structure": "a calculated one from the Alexandria database"}, "ground_state": {"method": "r²SCAN+rVV10", "program": "our DFT code", "energy_above_hull_meV_per_atom": 41, "magnetic_order": "none"}, "notes_on_the_results": {"notes": ["The gradients are for atoms at rest. Vzz is the tensor's principal value of largest size. A coupling is the size of eQVzz/h, for the isotope's tabulated quadrupole moment Q (Stone, IAEA, INDC(NDS)-0833, 2021, and for Bi arXiv:2503.19488). A site's number counts its element's sites in the structure's order.", "By Löwdin's projections in our DFT code, Bi1's p orbital along the axis of Vzz holds 1.25 electrons, and the two across it 1.03 each on average; Bi2's p orbital along the axis of Vzz holds 1.24 electrons, and the two across it 1.03 each on average; Bi3's p orbital along the axis of Vzz holds 1.19 electrons, and the two across it 1.19 each on average. These counts move charge from anions to cations, so they compare only between sites with like neighbours, and to about 0.03 electron. In our tests such counts followed large changes of a gradient, but not always those of about 10%.", "The gradient at Pd1 and Pd2 is what is left of large parts that cancel. In our repeats of gradients over 0.3 × 10²¹ V/m² that passed our other checks, our DFT code's and VASP's sizes differed by over a quarter at 3 of 36 sites of Pd.", "The gradient at Au is less sure than the known error says. Those of linear gold(I) were 11 to 38% too small, and those of square-planar gold(III) up to 1.9 mm/s off, most of all where the measured one is near zero.", "At Sr, Pd1, Pd2 and Au, a coarser mesh of k-points may change the gradient by up to a quarter, or by 0.04 × 10²¹ V/m² where it is small.", "Where the asymmetry is near 1, Vzz's sign and axis say little."]}, "run_times": {"this_property": ["Our DFT code, r²SCAN+rVV10 single point with electric field gradients (10 atoms, 1,568 k-points): 3.3 min on 4 vCPUs (Intel Xeon).", "Our DFT code, r²SCAN+rVV10 single point with electric field gradients on a coarser k-mesh as a check (10 atoms, 726 k-points): 65 s on 4 vCPUs (Intel Xeon).", "Our DFT code, r²SCAN+rVV10 single point (10 atoms, 384 k-points): 46 s on 4 vCPUs (AMD EPYC).", "Together these used 21 vCPU-minutes."]}}